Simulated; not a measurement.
{"formula": "YMgRh2", "space_group": "P4/mmm", "property": "electric field gradients and quadrupole couplings", "method": {"name": "r²SCAN", "program": "dft", "known_error": "In our tests on 74 crystals, 83 quadrupole couplings of various elements lay typically 10% from the measured ones, and within 25% four times in five, though small ones can be far off."}, "notes": ["The gradients are for atoms at rest. Vzz is the tensor's principal value of largest size. A coupling is the size of eQVzz/h, for the isotope's tabulated quadrupole moment Q (Stone, IAEA, INDC(NDS)-0833, 2021)."], "caution": "Some of these results are doubtful; see the notes after them.", "structure": {"cell": {"a": 3.294, "c": 6.388}, "sites": [["Y", "1a", 0, 0, 0], ["Mg", "1b", 0, 0, 0.5], ["Rh", "2h", 0.5, 0.5, 0.269]], "relaxed_in": "r²SCAN", "starting_structure": "a calculated one from the Open Quantum Materials Database"}, "values": {"sites": {"Y": {"Vzz_1e21_V_per_m2": -2.37, "asymmetry": 0.0}, "Mg": {"Vzz_1e21_V_per_m2": 0.12, "asymmetry": 0.0, "Vzz_axis": "along c", "isotope": "25Mg", "quadrupole_coupling_size_MHz": 0.559, "highest_NQR_line_MHz": 0.168}, "Rh": {"Vzz_1e21_V_per_m2": 0.48, "asymmetry": 0.0}}}, "ground_state": {"method": "r²SCAN", "program": "dft", "energy_above_hull_meV_per_atom": 22, "magnetic_order": "none"}, "notes_on_the_results": {"notes": ["At Mg, a coarser mesh of k-points changes the gradient by 8%.", "At Y and Rh, a coarser mesh of k-points may change the gradient by up to a quarter, or by 0.04 × 10²¹ V/m² where it is small.", "The remaining notes are on the crystal's structure and ground state.", "The crystal lies 22 meV per atom above another structure of this formula, one from the Materials Project in space group Fm-3m."]}, "run_times": {"this_property": ["r²SCAN single point with electric field gradients (4 atoms, 13,824 k-points): 20 s on 16 vCPUs (Intel Xeon).", "r²SCAN single point with electric field gradients (4 atoms, 5,776 k-points): 26 s on 4 vCPUs (Intel Xeon).", "Together these used 7.1 vCPU-minutes."]}}